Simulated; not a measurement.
{"formula": "LaAu2In2", "space_group": "P4/nmm", "property": "optical response and colour of a metal", "method": {"name": "r²SCAN", "program": "dft", "known_error": "In our tests on 21 metals, its reflectance near 633 nm missed the measured one by 4 percentage points in the median, but by 19 to 28 in copper, TiN and AuAl₂, and in an earlier test by 38 in VN."}, "notes": ["The spectrum is that of independent particles, without local fields or spin–orbit coupling. The free electrons' damping isn't calculated, but taken as 0.1 eV. The transitions between bands are smeared by 0.1 eV, and their lifetimes, which would smooth peaks and dips, are left out.", "A reflectance is a flat surface's at normal incidence, and the colour is that of its mirror reflection in daylight. They and ε are means over polarisations. The film is free-standing and has that mean ε, and the sunlight is AM1.5G. The sphere is far smaller than the wavelength, and a value for a range is a mean over photon energy. The dip is the lowest clear local minimum from 390 to 750 nm, and its place is only rough.", "r²SCAN puts the filled d bands of Au too high, so any transitions from them begin too low, in a true metal by some tenths of an eV. r²SCAN misplaces the f levels of La, so the transitions from or to them are unreliable.", "The lowest plasmon is taken as the first energy at which ε₁ rises through zero with an ε₂ under 2, or under 5 if that zero is sharp. The strongest peak of energy loss can lie far higher. Over 8 eV ε₁ often grazes zero, so the plasmon can be many eV wide, and another zero could have counted. Its energy hasn't been tested against measurement."], "caution": "The crystal's structure or ground state is in some doubt; see the notes after the results.", "values": {"unscreened_plasma_energy_of_free_electrons_eV": 4.88, "least_unscreened_plasma_energy_over_polarisations_eV": 4.44, "polarisation_of_plasmon_and_onset": "across c", "lowest_plasmon_eV": 10.41, "interband_onset_eV": null, "reflectance_percent": {"450 nm": 44, "550 nm": 51, "633 nm": 61, "650 nm": 61}, "permittivity_at_633_nm": {"ε1": -8.0, "ε2": 15}, "dip_in_reflectance": {"wavelength_nm": 480, "reflectance_percent": 42}, "interband_ε2": {"0.5 eV": 59, "0.75 eV": 33, "1 eV": 26, "1.25 eV": 18, "1.5 eV": 21, "2 eV": 14, "3 eV": 12, "5 eV": 6.5}, "plasmonic_quality_−ε1/ε2_at_633_nm": 0.53, "colour_CIELAB": {"L*": 77, "a*": 6, "b*": 10, "C*": 11}, "sunlight_absorbed_by_an_opaque_piece_percent": 39, "daylight_through_a_10_nm_film_percent": 36, "width_of_hyperbolic_range_eV": 0.0, "absorption_of_a_small_sphere_in_water_um2_per_um3": {"400 to 700 nm": 21, "700 to 1350 nm": 6.1}, "mean_interband_ε2_from_800_to_2500_nm": 28}, "structure": {"origin_choice": 2, "cell": {"a": 4.651, "c": 11.202}, "sites": [["La", "2c", 0.25, 0.25, 0.2418], ["Au", "2a", 0.75, 0.25, 0], ["Au", "2c", 0.25, 0.25, 0.6353], ["In", "2b", 0.75, 0.25, 0.5], ["In", "2c", 0.25, 0.25, 0.8717]], "relaxed_in": "r²SCAN", "starting_structure": "a guess, made by putting other elements into a known structure and scaling its cell"}, "ground_state": {"method": "r²SCAN", "program": "dft", "energy_above_hull_meV_per_atom": 20, "magnetic_order": "none"}, "notes_on_the_results": {"notes": ["The free electrons' plasma energy is 4.88 eV (5.1 across c and 4.4 along c). The plasmon is given for light polarised across c, where the crystal conducts best. That polarisation's ε₁ first rises through zero at 2.56 eV, but with an ε₂ of 10 that is too damped to count as a plasmon. The lowest zero that is sharp, or has little loss, is the plasmon at 10.41 eV.", "Up to 8 eV, the mean ε₂ of the transitions between bands has a local peak of 12 at 3.5 eV. For light polarised across c, the ε₂ of the transitions between bands is already over 1 at 0.3 eV, the lowest energy that is looked at, so no onset is given. A clear window, in which it stays under 1 just above the plasmon, is looked for only where the plasmon lies under 5 eV.", "At 633 nm, by axis, ε is −10 + 17i across c and −4.0 + 12i along c. Depending on the polarisation, it reflects 65% across c and 53% along c, a contrast of 12 points.", "The absorption of a small sphere of it in water has no strong, clear peak between 0.5 and 5 eV, but rises to 78 μm² per μm³ by 5 eV. The sphere's plasmon needs ε₁ near −3.5 and a small ε₂.", "From 3.30 eV to 3.64 eV, ε₁ is negative for one polarisation and positive for another. But to count as hyperbolic it has to be larger in size than ε₂ in both, and no such range is 0.05 eV wide. Within that stretch it comes nearest at 3.56 eV, where ε is −2.0 + 13i across c and 0.19 + 11i along c.", "The remaining notes are on the crystal's structure and ground state.", "The crystal lies 20 meV per atom above another structure of this formula, one from Alexandria in space group I4/mmm."]}, "run_times": {"this_property": ["r²SCAN single point with independent-particle optics (10 atoms, 256 k-points, 128-point k-mesh for the optics, 170 bands, k·p interpolation between the k-points): 2.2 min on 4 vCPUs (AMD EPYC)."]}}